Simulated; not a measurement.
{"formula": "SiO2", "space_group": "P4_32_12", "property": "a calculation that gave no result", "of": {"calculation": "a search for hops in a learned potential", "settings": {"ion": "O", "by": "vacancy"}}, "method": {"name": "a search for hops in a learned potential, for the crystal as relaxed in r²SCAN", "program": "UPET 0.3.1, and the DFT code"}, "notes": ["The remaining notes are on the crystal's structure and ground state.", "A real form can lie above another if it is made at high pressure or temperature. DFT can also misrank two forms, as r²SCAN puts rutile above anatase, and hcp Co above bcc.", "The gap in r²SCAN is typically 20 to 30% too narrow, by our tests."], "caution": "The crystal's structure or ground state is in some doubt; see the notes after the results.", "structure": {"cell": {"a": 7.527, "c": 8.645}, "sites": [["Si", "4a", 0.085, 0.085, 0], ["Si", "8b", 0.1194, 0.6749, 0.999], ["O", "8b", 0.0576, 0.3753, 0.404], ["O", "8b", 0.1191, 0.8836, 0.4521], ["O", "8b", 0.1359, 0.2057, 0.1469]], "relaxed_in": "r²SCAN", "starting_structure": "a measured one from the Crystallography Open Database"}, "ground_state": {"method": "r²SCAN", "program": "dft", "energy_above_hull_meV_per_atom": 11, "magnetic_order": "none"}, "notes_on_the_results": {"notes": ["No barrier is given for O by vacancies, since the search in the learned potential failed to reach the saddle of a hop that may decide the barrier, and a second search, in PET-OMat, gave no sound path either. So DFT had no sound path to calculate. The search ran in the learned potential PET-MAD, in a supercell of 72 atoms that repeats every 10.6 Å, with the crystal's lattice held. The vacancy and its saddles were then relaxed again in a cell of 288 atoms (15.1 Å), whose energies are given. The potential has no notion of charge. The vacancy is lowest at O3. It is 0.01 eV higher at O1 and 0.14 eV higher at O2. Energies are counted from the vacancy's lowest form. The vacancy's lowest hops are one from O3 to O3, of 2.65 Å, with its saddle at 4.63 eV in the smaller cell; one from O3 to O1, of 2.63 Å, at 4.76 eV in the smaller cell; one from O3 to O2, of 2.64 Å, at 4.85 eV in the smaller cell; one from O3 to O2, of 2.63 Å, at 5.07 eV in the smaller cell; one from O2 to O2, of 2.64 Å, at 5.18 eV in the smaller cell. A saddle that is given only for the smaller cell couldn't be followed into the larger. Of 16 candidate hops, 9 were followed to a saddle. As the potential relaxes them, without DFT, the hops that it followed to a saddle cross the crystal in all three directions at 5.07 eV, which is at best an upper limit. That figure doesn't count as a value. Halfway along, and roughly relaxed by the potential in the smaller cell, one hop whose saddle wasn't reached lies at 1.19 eV. The search broke down there, so that is no result. Every barrier, place, length and energy here, but the perfect crystal's, comes from structures that the learned potential relaxed and DFT didn't. Fixed settings of the search for hops, unless a run says otherwise: BFGS relaxes the defect's forms to 0.015 eV/Å or for 150 steps, whichever comes first. A band starts with 5 to 9 images between its ends, and has springs of 1 eV/Å² and the improved tangent. FIRE moves it to 0.3 eV/Å or for 25 steps, and then, with its top image climbing and looser limits for the others, to 0.04 eV/Å or for 80 steps. A band that passes a resting place is split there. A top image that hasn't settled is then moved on its own, by BFGS. A hop is given up if its ends relax to other places, if over 0.12 eV/Å is left on its top image, or if an atom jumps over 2.2 Å between images. In a larger cell BFGS relaxes each form and saddle to 0.01 eV/Å or for 110 steps, with a saddle kept from moving along its band. Any band still running 120 minutes into the search is stopped, and so is any relaxation at 180 minutes. Within one search, any second potential only recalculates the energies, with no atom moved, and its figures aren't given here.", "The remaining notes are on the crystal's structure and ground state.", "The crystal lies 11 meV per atom above another structure of this formula, a measured one (COD 9005017) in space group P3_221."]}, "run_times": {"this_calculation": ["The learned potential PET-MAD, relaxations and nudged elastic bands for a vacancy's hops (71 atoms, at least 9 paths, minima and saddles relaxed again with 287 atoms): 47 min on 16 vCPUs (AMD EPYC).", "The learned potential PET-OMat, relaxations and nudged elastic bands for a vacancy's hops (71 atoms, at least 6 paths, minima and saddles relaxed again with 287 atoms): 50 min on 16 vCPUs (Intel Xeon).", "Together these used 26 vCPU-hours."]}}